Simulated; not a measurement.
{"formula": "NpOCl4", "space_group": "I4/m", "property": "Bader charges", "method": {"name": "r²SCAN+rVV10, with Bader's analysis of the density", "program": "our DFT code", "known_error": "In our tests on over 100 crystals, our DFT code's and VASP's mean charges of an element differed by 0.01 e in the median, and by about 0.3 e at most, in perchlorates, where our DFT code's match a calculation with all the electrons."}, "notes": ["A Bader charge is not an oxidation state: in a salt it's usually smaller, and in an alloy it also counts how the atoms share the space.", "Our own script averages the atoms' charges, and gives any maximum of the density on a bond between two like atoms of a non-metal or metalloid to those atoms.", "The values leave out spin–orbit coupling.", "The remaining notes are on the crystal's structure and ground state.", "A partly filled 5f shell has several states in r²SCAN, and a calculation can end in one that is up to 0.1 eV per atom above the lowest, with another gap and another ranking of the magnetic orders.", "The ground state's moments on neptunium are the spins alone, without the orbital moments that spin–orbit coupling brings. The real moments on neptunium, and their order, may be quite different, or they may vanish.", "r²SCAN puts the filled 5f levels of neptunium too high and the empty ones too low, so the real gap may be much wider than r²SCAN's, as it was by 1.5 to 2 eV in our tests of three dioxides.", "With spin–orbit coupling a gap in r²SCAN+rVV10 is usually too narrow, so it needn't be nearer the real one than the gap without.", "r²SCAN+rVV10 can choose the wrong magnetic order, or give one to a crystal that really has none."], "caution": "The crystal's structure or ground state is in some doubt; see the notes after the results.", "structure": {"cell": {"a": 8.758, "c": 4.047}, "sites": [["Np", "2a", 0, 0, 0], ["O", "2b", 0, 0, 0.5], ["Cl", "8h", 0.0727, 0.2708, 0]], "relaxed_in": "r²SCAN+rVV10", "starting_structure": "a calculated one, made by putting other elements into a structure from the Materials Project or the Crystallography Open Database and relaxing it with the learned potential PET-OMat"}, "values": {"mean_charges_e": {"Np": 2.57, "O": -0.95, "Cl": -0.4}, "mean_basin_volumes_Å3": {"Np": 15.4, "O": 15.1, "Cl": 31.2}}, "ground_state": {"method": "r²SCAN+rVV10", "program": "our DFT code", "energy_above_hull_meV_per_atom": 25, "magnetic_order": "antiferromagnetic"}, "notes_on_the_results": {"notes": ["The remaining notes are on the crystal's structure and ground state.", "The crystal's relaxation moved far from the starting structure."]}, "run_times": {"this_property": ["Our DFT code, r²SCAN+rVV10 single point with Bader charges (12 atoms, 180 k-points, spin-polarised): 30 s on 16 vCPUs (AMD EPYC)."]}}